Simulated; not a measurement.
{"formula": "BaTeO3", "space_group": "P2_1/m", "property": "Seebeck coefficient against doping and temperature", "of": {"carriers": "holes"}, "method": {"name": "Boltzmann equation at a constant relaxation time, on HSE06's bands with spin–orbit coupling, as our own script fitted them to its levels and r²SCAN's", "program": "The DFT code and BoltzTraP2 26.3.1"}, "notes": ["BoltzTraP2 interpolated the bands from 479 k-points that symmetry leaves distinct, and misses further points near the edges by about 1 meV.", "Each mass is that of one parabolic band with as many holes and the same conductivity or Seebeck coefficient.", "While one sign of carrier conducts, the coefficient depends on how the relaxation time changes with energy, and not on its length. The second set of values has scattering in proportion to the density of states, which in doped crystals missed measurements by more, nearly always falling short, and sometimes had the wrong sign.", "The highest power factor is sought among the dopings of 10¹⁷ to 10²¹ per cm³ that give the coefficient the carriers' own sign, and leave the Fermi level within 0.5 eV of the gap.", "Doping only moves the Fermi level in the static crystal's bands, which is crude at 10²¹ per cm³. Phonon drag and polarons are left out, and whether the crystal can be so doped or so heated isn't calculated.", "The remaining notes are on the crystal's structure and ground state.", "The gap in r²SCAN is typically 20 to 30% too narrow, by our tests."], "caution": "Some of these results are doubtful; see the notes after them.", "structure": {"cell": {"a": 4.638, "b": 5.937, "c": 7.102, "beta": 106.33}, "sites": [["Ba", "2e", 0.1608, 0.25, 0.3107], ["Te", "2e", 0.4292, 0.25, 0.8505], ["O", "2e", 0.8453, 0.25, 0.8872], ["O", "4f", 0.3223, 0.0123, 0.672]], "relaxed_in": "r²SCAN", "starting_structure": "a measured one from the Crystallography Open Database"}, "values": {"net_doping_per_cm3": [1e+18, 1e+19, 1e+20, 1e+21], "seebeck_coefficient_microvolt_per_K": {"300 K": [701, 502, 304, 106], "600 K": [751, 553, 354, 154], "900 K": [778, 579, 380, 180]}, "seebeck_coefficient_with_scattering_by_density_of_states_microvolt_per_K": {"300 K": [696, 498, 302, 114], "600 K": [755, 556, 358, 159], "900 K": [781, 582, 384, 182]}, "seebeck_coefficient_by_axis_microvolt_per_K": {"best conducting": {"300 K": [703, 505, 306, 109], "600 K": [753, 554, 356, 155], "900 K": [779, 581, 382, 181]}, "second": {"300 K": [688, 489, 290, 93], "600 K": [739, 540, 342, 144], "900 K": [764, 566, 367, 166]}, "third": {"300 K": [669, 471, 272, 76], "600 K": [724, 525, 327, 132], "900 K": [756, 558, 360, 163]}}, "conductivity_over_relaxation_time_1e18_per_ohm_m_s": {"300 K": [0.019, 0.19, 1.9, 18], "600 K": [0.018, 0.18, 1.7, 17], "900 K": [0.016, 0.16, 1.6, 16]}, "conductivity_over_relaxation_time_by_axis_1e18_per_ohm_m_s": {"best conducting": {"300 K": [0.05, 0.5, 5.0, 49], "600 K": [0.047, 0.47, 4.7, 46], "900 K": [0.044, 0.44, 4.4, 43]}, "second": {"300 K": [0.004, 0.04, 0.39, 3.3], "600 K": [0.0033, 0.033, 0.33, 3.0], "900 K": [0.0029, 0.029, 0.29, 2.7]}, "third": {"300 K": [0.0025, 0.025, 0.25, 1.8], "600 K": [0.0018, 0.018, 0.18, 1.5], "900 K": [0.0015, 0.015, 0.15, 1.3]}}, "fermi_level_below_the_valence_band_top_eV": {"300 K": [-0.15, -0.1, -0.03, 0.05], "600 K": [-0.35, -0.23, -0.11, 0.04], "900 K": [-0.56, -0.38, -0.2, 0.01]}, "conductivity_mass_in_electron_masses": {"300 K": [1.5, 1.5, 1.5, 1.6], "600 K": [1.6, 1.6, 1.6, 1.7], "900 K": [1.7, 1.7, 1.7, 1.8]}, "seebeck_mass_in_electron_masses": {"300 K": [5.0, 5.0, 4.9, 3.9], "600 K": [3.7, 3.7, 3.6, 3.2], "900 K": [3.0, 3.0, 3.0, 2.7]}, "highest_power_factor_over_relaxation_time_1e10_W_per_m_K2_s": {"300 K": 25, "600 K": 41, "900 K": 50}, "doping_at_that_power_factor_per_cm3": {"300 K": 4e+20, "600 K": 7e+20, "900 K": 1e+21}, "seebeck_coefficient_at_that_power_factor_microvolt_per_K": {"300 K": 175, "600 K": 181, "900 K": 183}, "gap_of_these_bands_eV": 3.88}, "ground_state": {"method": "r²SCAN", "program": "dft", "energy_above_hull_meV_per_atom": 0, "magnetic_order": "none"}, "notes_on_the_results": {"notes": ["The bands are r²SCAN's, corrected by a fit to HSE06's own levels at 50 k-points. Near the edges the fit misses a point that is left out of it by about 2 meV, on average.", "The bands have a gap of 3.88 eV, against a gap of 3.15 eV in r²SCAN with spin–orbit coupling.", "Within 0.3 eV of their top, the valence bands have maxima at the zone-boundary point k = (0.5, 0, 0) (one valley) and at the zone-boundary point k = (0.5, 0.5, −0.5) (one valley, 0.01 eV lower). Here k is in the reciprocal axes of the conventional cell. Valleys with a barrier of under 15 meV between them count as one.", "The values without an axis are for grains of all orientations side by side. In so low a symmetry the axes are the conductivity's principal ones, which are found anew at each doping and temperature. It can conduct under 5% as well along the third as it does at best, so the coefficient there is of little use."], "on_the_method": {"known_error": "In our only tests with gaps over 1 eV in r²SCAN, on three oxides and TiCoSb, whose gaps reach 2.2 eV, it fell short of all 14 measured coefficients, typically by a third."}}, "run_times": {"this_property": ["r²SCAN+SOC single point with band energies, 7 runs (10 atoms, 48 k-points): from 11 s (bands at 11 k-points) to 27 s (bands at 120 k-points) on 16 vCPUs (AMD EPYC), summing to 2.4 min.", "Gaussian-process model of a hybrid's correction to the bands, 3 runs: 1 to 2 s each on 4 vCPUs (AMD EPYC), summing to 5 s.", "HSE06+SOC single point with band energies, 2 runs (10 atoms, 24 k-points, light settings): 1.8 min (bands at 17 k-points) and 1.8 min (bands at 22 k-points) on 16 vCPUs (AMD EPYC).", "BoltzTraP2, band interpolation and Boltzmann transport (10 atoms, 6 bands, 479 irreducible k-points): 4 s on 4 vCPUs (AMD EPYC).", "BoltzTraP2, band interpolation and search for valleys (10 atoms, 6 bands, 479 irreducible k-points): 3 s on 4 vCPUs (AMD EPYC).", "Together these used 97 vCPU-minutes."]}}